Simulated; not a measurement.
{"formula": "TlCaRhF6", "space_group": "Imma", "property": "Bader charges", "method": {"name": "r²SCAN, with Bader's analysis of the density", "program": "our DFT code", "known_error": "In our tests on over 100 crystals, our DFT code's and VASP's mean charges of an element differed by 0.01 e in the median, and by about 0.3 e at most, in perchlorates, where our DFT code's match a calculation with all the electrons."}, "notes": ["Sites are numbered by element in the order of the structure's list, and are given only where an element's atoms differ by 0.05 e or more.", "A Bader charge is not an oxidation state: in a salt it's usually smaller, and in an alloy it also counts how the atoms share the space.", "Our own script averages the atoms' charges, and gives any maximum of the density on a bond between two like atoms of a non-metal or metalloid to those atoms.", "The values leave out spin–orbit coupling.", "The remaining notes are on the crystal's structure and ground state.", "In our tests on compounds of Rh, Ir, Pd, Pt or Au with oxygen or a halogen, the gap in r²SCAN was typically 30 to 50% narrower than HSE06's, which may itself be too wide."], "values": {"mean_charges_e": {"Tl": 0.9, "Ca": 1.68, "Rh": 1.69, "F": -0.71}, "charges_of_unlike_sites_e": {"F1": -0.61, "F2": -0.82, "F3": -0.71}, "mean_basin_volumes_Å3": {"Tl": 36.2, "Ca": 11.6, "Rh": 12.1, "F": 15.9}}, "structure": {"cell": {"a": 7.422, "b": 7.699, "c": 11.334}, "sites": [["Tl", "4e", 0, 0.25, 0.6818], ["Ca", "4a", 0, 0, 0], ["Rh", "4c", 0.25, 0.25, 0.25], ["F", "4e", 0, 0.25, 0.3126], ["F", "4e", 0, 0.25, 0.904], ["F", "16j", 0.2094, 0.0614, 0.1352]], "relaxed_in": "r²SCAN", "starting_structure": "a calculated one from the Alexandria database"}, "ground_state": {"method": "r²SCAN", "program": "our DFT code", "energy_above_hull_meV_per_atom": 65, "magnetic_order": "none"}, "notes_on_the_results": {"notes": ["The basins leave out 4% of the cell, where the density is under 0.001 electrons per bohr³."]}, "run_times": {"this_property": ["Our DFT code, r²SCAN single point with Bader charges (18 atoms, 5×5×5 k-mesh): 21 s on 4 vCPUs (Intel Xeon)."]}}